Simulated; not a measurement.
{"formula": "ScNbAs2", "space_group": "R3m", "property": "optical response and colour of a metal", "method": {"name": "r²SCAN", "program": "dft", "known_error": "In our tests on 21 metals, its reflectance near 633 nm missed the measured one by 4 percentage points in the median, but by 19 to 28 in copper, TiN and AuAl₂, and in an earlier test by 38 in VN."}, "notes": ["The spectrum is that of independent particles, without local fields or spin–orbit coupling. The free electrons' damping isn't calculated, but taken as 0.1 eV. The transitions between bands are smeared by 0.1 eV, and their lifetimes, which would smooth peaks and dips, are left out.", "A reflectance is a flat surface's at normal incidence, and the colour is that of its mirror reflection in daylight. They and ε are means over polarisations. The film is free-standing and has that mean ε, and the sunlight is AM1.5G. The sphere is far smaller than the wavelength, and a value for a range is a mean over photon energy. The dip is the lowest clear local minimum from 390 to 750 nm, and its place is only rough."], "caution": "Some of these results are doubtful; see the notes after them.", "structure": {"cell": {"a": 3.678, "c": 19.472}, "sites": [["Sc", "3a", 0, 0, 0], ["Nb", "3a", 0, 0, 0.1727], ["As", "3a", 0, 0, 0.4233], ["As", "3a", 0, 0, 0.585]], "relaxed_in": "r²SCAN", "starting_structure": "a calculated one from the Alexandria database"}, "values": {"unscreened_plasma_energy_of_free_electrons_eV": null, "polarisation_of_plasmon_and_onset": "none, as they are those of the mean ε", "lowest_plasmon_eV": null, "interband_onset_eV": null, "reflectance_percent": {"450 nm": 41, "550 nm": 47, "633 nm": 46, "650 nm": 46}, "permittivity_at_633_nm": {"ε1": 10, "ε2": 17}, "dip_in_reflectance": {"wavelength_nm": 460, "reflectance_percent": 40}, "interband_ε2": {"0.5 eV": 10, "0.75 eV": 8.3, "1 eV": 16, "1.25 eV": 30, "1.5 eV": 25, "2 eV": 17, "3 eV": 18, "5 eV": 11}, "colour_CIELAB": {"L*": 73, "a*": -1, "b*": 4, "C*": 5}, "sunlight_absorbed_by_an_opaque_piece_percent": 50, "daylight_through_a_10_nm_film_percent": 25, "width_of_hyperbolic_range_eV": 0.0, "absorption_of_a_small_sphere_in_water_um2_per_um3": {"400 to 700 nm": 11, "700 to 1350 nm": 3.3}, "mean_interband_ε2_from_800_to_2500_nm": 18}, "ground_state": {"method": "r²SCAN", "program": "dft", "energy_above_hull_meV_per_atom": 76, "magnetic_order": "none"}, "notes_on_the_results": {"notes": ["In this method it is a semimetal, whose few free carriers depend on how the Fermi level is smeared. Their plasma energy comes out about 0.7 eV (0.8 across c and 0.3 along c), which is too rough to count as a value, and the plasmon gets none either.", "Up to 8 eV, the mean ε₂ of the transitions between bands has local peaks of 30 at 1.3 eV and 20 at 3.2 eV. It is already over 1 at 0.3 eV, the lowest energy that is looked at, so no onset is given.", "At 633 nm, depending on the polarisation, it reflects 43% across c and 51% along c, a contrast of 7 points by the unrounded values.", "Between 0.5 and 5 eV, a small sphere of it in water absorbs with its most prominent peak at 2.55 eV, where its cross-section for each volume is 13 μm² per μm³ and ε is 5.3 + 12i for the polarisation that absorbs most. By 5 eV that cross-section has risen further, to 44. The sphere's plasmon needs ε₁ near −3.5 and a small ε₂.", "From 4.57 eV to 5.17 eV, ε₁ is negative for one polarisation and positive for another, and that is the widest of several such stretches. But to count as hyperbolic it has to be larger in size than ε₂ in both, and no such range is 0.05 eV wide. Within that stretch it comes nearest at 4.88 eV, where ε is 1.8 + 10i across c and −2.5 + 10i along c."]}, "run_times": {"this_property": ["r²SCAN single point with independent-particle optics (4 atoms, 864 k-points, 61 bands, k·p interpolation between the k-points): 35 s on 4 vCPUs (Intel Xeon)."]}}